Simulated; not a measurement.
{"formula": "TlAgSe", "space_group": "Pnma", "property": "Bader charges", "method": {"name": "r²SCAN, with Bader's analysis of the density", "program": "our DFT code", "known_error": "In our tests on over 100 crystals, our DFT code's and VASP's mean charges of an element differed by 0.01 e in the median, and by about 0.3 e at most, in perchlorates, where our DFT code's match a calculation with all the electrons."}, "notes": ["A Bader charge is not an oxidation state: in a salt it's usually smaller, and in an alloy it also counts how the atoms share the space.", "Our own script averages the atoms' charges, and gives any maximum of the density on a bond between two like atoms of a non-metal or metalloid to those atoms.", "The values leave out spin–orbit coupling.", "The remaining notes are on the crystal's structure and ground state.", "r²SCAN puts Cu's and Ag's filled d levels too high, so such a compound's gap is typically 0.6 to 1.1 eV too narrow, and can close.", "With spin–orbit coupling a gap in r²SCAN is usually too narrow, so it needn't be nearer the real one than the gap without."], "values": {"mean_charges_e": {"Tl": 0.5, "Ag": 0.26, "Se": -0.76}, "mean_basin_volumes_Å3": {"Tl": 27.4, "Ag": 20.1, "Se": 26.8}}, "structure": {"cell": {"a": 8.419, "b": 4.67, "c": 7.559}, "sites": [["Tl", "4c", 0.0035, 0.25, 0.181], ["Ag", "4c", 0.3268, 0.25, 0.9155], ["Se", "4c", 0.1812, 0.25, 0.6016]], "relaxed_in": "r²SCAN", "starting_structure": "a calculated one from the Materials Project"}, "ground_state": {"method": "r²SCAN", "program": "our DFT code", "energy_above_hull_meV_per_atom": 0, "magnetic_order": "none"}, "run_times": {"this_property": ["Our DFT code, r²SCAN single point with Bader charges (12 atoms, 144 k-points): 33 s on 4 vCPUs (AMD EPYC)."]}}